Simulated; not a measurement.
{"formula": "Zr4Co2N", "space_group": "Fd-3m", "property": "altermagnetism and spin splitting", "method": {"name": "r²SCAN", "program": "dft", "known_error": "Its classing of a given order agreed with a second analysis for all 137 antiferromagnets in our tests, so it is as sure as the calculated order and structure."}, "notes": ["The remaining notes are on the crystal's structure and ground state.", "r²SCAN can give a metal moments that are too large, or that the real one lacks, and can choose the wrong order."], "structure": {"origin_choice": 2, "cell": {"a": 12.167}, "sites": [["Zr", "16c", 0, 0, 0], ["Zr", "48f", 0.4396, 0.125, 0.125], ["Co", "32e", 0.2096, 0.2096, 0.2096], ["N", "16d", 0.5, 0.5, 0.5]], "relaxed_in": "r²SCAN", "starting_structure": "a calculated one from the Materials Project"}, "values": {"is_altermagnet": false, "largest_spin_moment_within_a_sphere_μB": 1.32, "best_other_order_less_best_altermagnet_meV_per_magnetic_atom": -46}, "ground_state": {"method": "r²SCAN", "program": "dft", "energy_above_hull_meV_per_atom": 55, "magnetic_order": "antiferromagnetic"}, "notes_on_the_results": {"notes": ["In the calculated order, spins are parallel out to 2.91 Å, and opposed in all of the Co–Co pairs at 4.41 Å and in all at 5.29 Å. The real crystal's pattern can be another.", "It isn't an altermagnet, since an inversion takes one spin's atoms to the other's, which makes the two spins' bands the same at every k-point. Of the orders that were searched, the best altermagnet lies 46 meV per Co higher. That compares the best order of each sort on the structure and k-points of the search's rougher runs, and so leaves out what each gains by relaxing."]}}